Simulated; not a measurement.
{"material": "amorphous Si₆₆La₂₉P₅ oxide", "family": "silicate glasses and oxynitrides", "design": {"base": "Si", "second": "P", "second_percent": 5, "third": "La", "third_percent": 29, "fourth": null, "fourth_percent": 0, "nitrogen": 0}, "nominal_atomic_percent": {"La": 10.07, "O": 65.28, "P": 1.74, "Si": 22.92}, "method": "One cell of this glass, which learned potentials quenched from the melt and DFT then relaxed. One cell's values scatter about the glass's. Springs kept the hot anions from pairing. So fast a quench leaves more disorder than a real glass has, and the composition may really crystallise or unmix. VASP then calculated the cells in r²SCAN+rVV10 at one k-point, without spin. A cell counts as relaxed if no force is over 0.15 eV/Å. A learned potential proposes how the ions follow a strain or a field, and directions in which it slides are pinned. That can leave one cell's modulus a fifth too high. The moduli are Voigt's averages, an upper bound. Neighbours are counted within 1.32 times the cation's usual distance to its three nearest anions, and their means are over the cations. The mean bond length averages each kind of bond's median. The formation energy is from the elements' crystals and molecules, whose runs had their own cutoff and k-meshes, with no correction. The electrons' responses are plain r²SCAN's. The spectrum is of independent electrons on a finer mesh, with the empty bands raised by HSE06's shift. Tauc's line is fitted where α is 30,000 to 200,000 per cm, and no gap is given where it ends well below the cells' lowest transitions. The index is at 633 nm, from ε∞ in a finite field, with that spectrum's dispersion.", "check_against_measurements": {"summary": "Against measurements on dense films and bulk glasses of oxides and oxynitrides, this method's mean error, and its root-mean-square error in a change, were: density 1% low and 5% (45 cases); Young's modulus 18% low and 21% (29 cases); index 1% high and 3% (34 cases); dielectric constant κ 3% low and 37% (76 cases); Tauc gap 13% low and 23% (31 cases, and 1 with no value). Over amorphous materials of all sorts, they were 1% high and 2% for 50 bond lengths, and 1% high and 13% for 53 coordination numbers. No formation energy or thermal conductivity was compared.", "properties": {"density": {"bar": "met", "least_change_taken_as_resolved": "12%"}, "Young's modulus": {"bar": "missed, with an error in a change of 21% (23% among films), against a bar of 11% and 64% for predicting no change", "least_change_taken_as_resolved": "26%"}, "refractive index": {"bar": "missed, with an error in a change of 4.1% among films, against a bar of 3.5% and 19% for predicting no change", "least_change_taken_as_resolved": "7%"}, "dielectric constant κ": {"bar": "missed, with an error in a change of 37% (45% among films), against a bar of 15% and 90% for predicting no change", "least_change_taken_as_resolved": "57%"}, "Tauc gap": {"bar": "missed, with an error in a change of 23%, against a bar of 9% and 39% for predicting no change", "least_change_taken_as_resolved": "26%"}, "mean bond length": {"bar": "missed, with an error in a change of 2.7% among films, against a bar of 2% and 22% for predicting no change", "least_change_taken_as_resolved": "4%"}, "mean coordination number": {"bar": "missed, with an error in a change of 13% (15% among films), against a bar of 10% and 69% for predicting no change", "least_change_taken_as_resolved": "17%"}}}, "atoms_in_the_cell": {"La": 10, "O": 66, "P": 2, "Si": 23}, "density_g_per_cm3": 3.717, "youngs_modulus_gpa": 46.678, "mean_coordination": 4.914, "mean_bond_length_angstrom": 2.005, "formation_energy_ev_per_atom": -3.194, "bulk_modulus_gpa": 40.063, "shear_modulus_gpa": 17.873, "failures": [], "structure_from_the_learned_potential": {"cubic_cell_side_angstrom": 11.282, "positions_angstrom": {"La": [[5.718, 3.101, 8.09], [0.655, 8.964, 6.266], [2.542, 2.362, 2.339], [7.171, 10.305, 9.694], [9.646, 10.465, 3.112], [5.073, 10.821, 5.039], [4.248, 5.398, 11.065], [7.03, 2.013, 1.413], [3.47, 5.505, 6.63], [8.75, 1.25, 6.185]], "O": [[7.978, 2.737, 7.932], [8.093, 10.091, 7.422], [2.596, 0.885, 8.587], [4.641, 0.157, 10.024], [6.196, 6.389, 3.171], [7.689, 6.405, 1.032], [10.561, 6.061, 5.123], [1.78, 6.472, 4.687], [3.397, 9.649, 8.478], [10.523, 2.602, 6.432], [0.319, 5.578, 2.675], [6.424, 1.804, 5.638], [4.321, 1.745, 4.023], [5.879, 3.927, 4.118], [6.865, 10.764, 0.691], [9.689, 10.09, 10.185], [5.362, 4.291, 1.601], [1.597, 1.701, 5.517], [6.081, 5.669, 9.617], [9.316, 1.084, 1.582], [1.113, 2.856, 9.511], [4.614, 2.833, 10.171], [4.323, 3.298, 6.189], [10.945, 4.989, 0.263], [8.987, 5.958, 10.021], [0.013, 5.096, 8.974], [4.973, 0.251, 7.435], [5.811, 5.316, 7.129], [11.066, 10.311, 7.828], [4.686, 1.467, 1.194], [4.515, 7.232, 8.205], [4.928, 9.716, 2.339], [9.702, 7.854, 0.34], [0.895, 3.986, 4.655], [7.398, 8.722, 2.35], [2.172, 4.38, 1.077], [0.418, 0.405, 10.04], [6.567, 9.229, 5.513], [10.84, 9.949, 1.38], [3.04, 8.108, 3.029], [4.616, 7.352, 1.008], [2.853, 7.586, 10.038], [8.804, 7.812, 6.048], [6.94, 11.163, 3.234], [0.613, 8.831, 10.512], [0.035, 11.038, 5.032], [3.81, 5.47, 3.464], [1.461, 3.875, 7.097], [8.821, 3.351, 2.367], [1.498, 6.862, 0.776], [4.084, 7.339, 5.344], [10.537, 8.557, 4.337], [1.805, 0.412, 3.362], [2.78, 4.919, 8.976], [2.056, 7.569, 7.495], [2.423, 10.598, 5.544], [2.561, 1.409, 11.155], [6.956, 7.723, 7.792], [7.46, 1.699, 10.297], [7.438, 8.226, 10.38], [9.475, 0.943, 8.77], [9.535, 3.377, 10.039], [0.027, 2.524, 2.301], [2.769, 9.238, 0.765], [8.696, 6.837, 3.483], [9.612, 1.543, 3.946]], "P": [[9.838, 2.225, 2.533], [1.461, 0.29, 4.827]], "Si": [[5.355, 5.014, 3.03], [7.577, 8.741, 6.659], [1.646, 1.388, 9.807], [10.522, 9.196, 0.035], [1.896, 8.165, 11.205], [3.272, 6.92, 4.063], [8.629, 2.255, 9.339], [8.378, 7.109, 11.012], [3.914, 8.572, 1.731], [7.465, 7.083, 2.478], [5.221, 2.698, 4.969], [10.173, 4.867, 10.143], [0.674, 3.004, 5.951], [10.542, 11.031, 9.128], [4.224, 1.483, 10.957], [6.511, 10.09, 2.095], [3.17, 8.054, 8.525], [1.362, 4.229, 8.707], [0.92, 5.386, 1.182], [6.003, 6.488, 8.232], [9.584, 7.315, 4.719], [0.522, 5.51, 4.245], [3.897, 11.185, 8.548]]}}, "structure_relaxed_by_dft": {"cubic_cell_side_angstrom": 11.21, "positions_angstrom": {"La": [[5.828, 3.379, 8.182], [0.762, 8.83, 6.213], [2.591, 2.385, 2.314], [7.057, 10.134, 9.472], [9.651, 10.414, 3.102], [4.97, 10.604, 4.993], [4.217, 5.363, 11.044], [7.068, 1.875, 1.317], [3.464, 5.514, 6.547], [8.728, 1.273, 6.075]], "O": [[8.0, 2.77, 7.826], [8.095, 10.117, 7.201], [2.644, 0.883, 8.469], [4.62, 0.099, 9.932], [6.158, 6.322, 3.18], [7.615, 6.261, 1.01], [10.471, 5.945, 5.164], [1.687, 6.58, 4.668], [3.022, 9.52, 8.631], [10.451, 2.716, 6.337], [0.21, 5.537, 2.708], [6.362, 1.649, 5.624], [4.203, 1.736, 4.099], [5.816, 3.888, 4.233], [6.856, 10.617, 0.555], [9.58, 10.028, 10.074], [5.005, 4.247, 1.785], [1.588, 1.689, 5.571], [6.059, 5.603, 9.445], [9.386, 1.073, 1.484], [1.13, 2.831, 9.409], [4.717, 2.803, 10.191], [4.371, 3.258, 6.334], [10.841, 5.004, 0.276], [8.901, 5.864, 9.893], [0.104, 5.121, 8.949], [4.928, 10.889, 7.391], [5.778, 5.517, 6.963], [11.045, 10.104, 7.785], [4.703, 1.35, 1.206], [4.448, 7.281, 8.262], [4.946, 9.683, 2.289], [9.556, 7.781, 0.288], [1.044, 4.0, 4.616], [7.382, 8.608, 2.272], [2.158, 4.477, 1.104], [0.462, 0.361, 9.941], [6.643, 9.133, 5.255], [10.757, 9.826, 1.35], [3.01, 8.128, 2.946], [4.621, 7.334, 0.976], [2.717, 7.357, 10.089], [8.719, 7.662, 6.057], [7.037, 11.103, 3.073], [0.56, 8.751, 10.405], [11.195, 10.988, 5.088], [3.81, 5.581, 3.803], [1.501, 3.92, 7.046], [8.77, 3.322, 2.223], [1.341, 6.954, 0.965], [3.844, 7.726, 5.416], [10.462, 8.461, 4.36], [1.648, 0.498, 3.348], [2.893, 4.832, 8.917], [1.959, 7.32, 7.54], [2.393, 10.54, 5.456], [2.59, 1.416, 11.047], [6.823, 7.912, 7.735], [7.467, 1.652, 10.125], [7.271, 8.063, 10.267], [9.519, 0.936, 8.595], [9.567, 3.32, 9.939], [0.081, 2.628, 2.213], [2.77, 9.233, 0.688], [8.662, 6.73, 3.459], [9.615, 1.585, 3.839]], "P": [[9.842, 2.25, 2.422], [1.397, 0.325, 4.824]], "Si": [[5.249, 4.989, 3.185], [7.561, 8.74, 6.504], [1.673, 1.364, 9.695], [10.39, 9.111, 11.203], [1.808, 8.127, 11.194], [3.187, 7.091, 4.128], [8.666, 2.214, 9.203], [8.26, 6.989, 10.9], [3.912, 8.571, 1.663], [7.432, 6.978, 2.452], [5.169, 2.615, 5.057], [10.141, 4.835, 10.056], [0.711, 3.038, 5.914], [10.511, 10.91, 9.024], [4.251, 1.422, 10.89], [6.542, 9.993, 1.996], [3.006, 7.903, 8.592], [1.428, 4.223, 8.658], [0.851, 5.418, 1.231], [5.948, 6.601, 8.158], [9.513, 7.206, 4.724], [0.518, 5.494, 4.253], [3.805, 10.942, 8.509]]}}, "run_times": ["melt and quench on the learned potential PET-MAD-S 1.6 (with VASP's single points, to correct its pressure), 6 runs (101 to 103 atoms): 6,015 to 8,345 s each on 4 vCPUs (AMD EPYC).", "r²SCAN+rVV10 relaxation in VASP, 6 runs (101 to 103 atoms): 482 to 2,238 s each on 16 vCPUs (AMD EPYC, Intel Xeon).", "r²SCAN response to a field in VASP, 4 runs (101 to 103 atoms): 1,667 to 2,395 s each on 16 vCPUs (AMD EPYC).", "r²SCAN response to a field in VASP (again, by damped steps, as the Born charges had missed their sum rule), 3 runs (101 atoms): 2,542 to 3,536 s each on 16 vCPUs (AMD EPYC).", "r²SCAN+rVV10 force constants in VASP, 4 runs (101 to 103 atoms): 726 to 1,061 s each on 16 vCPUs (AMD EPYC, Intel Xeon).", "r²SCAN+rVV10 elastic constants in VASP, with no result, 2 runs: 1,234 to 1,303 s each on 16 vCPUs (AMD EPYC, Intel Xeon).", "HSE06 levels in VASP, 4 runs (101 to 103 atoms): 202 to 651 s each on 16 vCPUs (AMD EPYC, Intel Xeon).", "r²SCAN optical spectrum in VASP, 4 runs (101 to 103 atoms): 839 to 1,966 s each on 16 vCPUs (AMD EPYC).", "r²SCAN+rVV10 elastic constants in VASP, 4 runs (101 to 103 atoms): 1,314 to 1,763 s each on 16 vCPUs (AMD EPYC, Intel Xeon)."]}